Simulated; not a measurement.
{"formula": "BaCuTaSe4", "space_group": "P2_1/m", "property": "surface energy and band edges", "of": {"face": "(1 0 -2)", "termination": "2 Se, with half a plane of Se at 0.74 Å, Ta at 1.00 Å and Se at 2.22 Å beneath it as cut"}, "method": {"name": "r²SCAN+rVV10 on a slab", "program": "dft"}, "notes": ["The cut isn't flat, but goes round some atoms.", "The cut breaks 8.6 Ba–Se (3.31 to 3.52 Å) and 4.3 Cu–Se (2.43 Å) bonds per nm², besides 2.2 Cu–Ta (2.80 Å) contacts, for the two new faces together.", "The slab is bare and stoichiometric. A learned potential (PET-OMat) chose its cut and starting positions, from which r²SCAN+rVV10 relaxed it, with its middle held.", "The values leave out spin–orbit coupling.", "The remaining notes are on the crystal's structure and ground state.", "r²SCAN+rVV10 puts Cu's and Ag's filled d levels too high, so such a compound's gap is typically 0.6 to 1.1 eV too narrow, and can close."], "caution": "Some of these results are doubtful; see the notes after them.", "values": {"surface_energy_J_per_m2": null, "ionisation_energy_eV": null, "electron_affinity_eV": null}, "structure": {"cell": {"a": 5.617, "b": 7.402, "c": 9.653, "beta": 106.68}, "sites": [["Ba", "2e", 0.1692, 0.25, 0.3516], ["Cu", "2e", 0.1388, 0.25, 0.7855], ["Ta", "2e", 0.6388, 0.25, 0.7871], ["Se", "2e", 0.7805, 0.25, 0.5696], ["Se", "2e", 0.9886, 0.25, 0.9936], ["Se", "4f", 0.3945, 0.5147, 0.7861]], "relaxed_in": "r²SCAN+rVV10", "starting_structure": "a calculated one from the Alexandria database", "slab": {"atoms": 70, "thickness_A": 20.7, "surface_cell": {"a": 7.4, "b": 12.53, "gamma": 90.0}}}, "ground_state": {"method": "r²SCAN+rVV10", "program": "dft", "energy_above_hull_meV_per_atom": 77, "magnetic_order": "none"}, "notes_on_the_results": {"notes": ["More than 3.5 Å below the face, neighbouring atoms move 1.1 Å against each other as the slab relaxes, so it may no longer be a piece of this crystal. So its figures are unreliable, and none is given as a value."], "on_the_method": {"known_error": "None applies, since it gives no value."}}, "run_times": {"this_property": ["The learned potential PET-OMat, first guess at the structure, which DFT may not use (14 atoms): 9 s on 4 vCPUs (Intel Xeon).", "The learned potential PET-OMat, screening and relaxations of candidate slabs, 4 runs (at most 128 atoms): from 2.5 min (1 face) to 8.0 min (15 faces) on 16 vCPUs (AMD EPYC), summing to 17 min.", "r²SCAN+rVV10 relaxation in a fixed cell, 6 runs (cell with vacuum): from 48 s (56 atoms, 3 k-points, 8 steps) to 7.6 min (84 atoms, 6 k-points, 9 steps) on 16 vCPUs, summing to 19 min.", "r²SCAN+rVV10 single point, 8 runs: from 14 s (14 atoms, 88 k-points) to 3.7 min (84 atoms, 8 k-points, cell with vacuum) on 16 vCPUs, summing to 10 min.", "r²SCAN+rVV10 single point, 2 runs (14 atoms): 10 s (36 k-points) and 12 s (48 k-points) on 4 vCPUs (AMD EPYC).", "r²SCAN+rVV10 single point with band energies, 3 runs (bands at 14 k-points, cell with vacuum): from 2.7 min (70 atoms, 6 k-points) to 3.7 min (84 atoms, 6 k-points) on 16 vCPUs, summing to 10 min.", "r²SCAN+rVV10 single point with band energies, 2 runs (14 atoms, bands at 1 k-point): 11 s (40 k-points) and 16 s (24 k-points) on 4 vCPUs.", "HSE06 single point with band energies (14 atoms, 40 k-points, bands at 3 k-points): 47 s on 32 vCPUs (Intel Xeon).", "HSE06 single point (56 atoms, 3 k-points, cell with vacuum): 2.9 min on 16 vCPUs (AMD EPYC).", "Together these used 16 vCPU-hours.", "These runs were for 3 cuts of its faces together."]}}